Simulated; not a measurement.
{"material": "amorphous SiO₂/largely crystalline HfO₂ with an oxide layer of 75% Sm and 25% Al", "family": "dipole layers between amorphous silica and largely crystalline hafnia", "design": {"dopant": "Sm", "codopant": "Al", "share": 25}, "added_cations_1e14_per_cm2": {"Al": 1.81, "Sm": 5.44}, "method": "Learned potentials made this structure. NEP89 quenched the two films, and PET-MAD relaxed them, and then, with every mass set to 25 u, melted the middle of the stack at 5000 K, held it at 3200 K for 4.5 ps, cooled it to 1400 K in 9 ps and then to 100 K, and relaxed it. r²SCAN in our DFT code at 500 eV (PAW, Γ point, dipole correction) then relaxed it for up to 12 steps, towards 0.12 eV/Å. Atoms tagged 0 stayed where the potentials put them, and those tagged 2 moved as one body. The undoped stacks' and crystalline oxides' values were calculated beforehand in our DFT code, with the same PAW files. A threshold shift is the vacuum step of a blank, which is the same stack with a layer of HfO₂, less this stack's. The learned potential is poor for open 4f shells, so it melted Y in place of Sm, and only the DFT relaxation tells the two apart. There Sm is trivalent, with its 4f electrons held in the core, so their levels are left out of the gap.", "check_against_measurements": "This method missed its check: for six elements, differences between mean shifts were 0.32 V off, where 0.25 was allowed and predicting no change gives 0.44. That supports a large change's direction, and not its size. The other quantities are unchecked. Measured with Al alone, in other stacks: +40 mV for each 10¹⁴/cm² (Suarez-Segovia et al., IEEE Electron Device Letters), and +0.12 V for 0.56 nm of its oxide (Zheng et al., IEEE Transactions on Electron Devices, 2022). No measured shift was compared for Sm.", "limits": "There is no silicon channel, gate metal or fixed charge, and the layer was put at the interface by hand. The potentials have no explicit long-range electrostatics. PET-MAD's energies favour large dipoles more than r²SCAN's do, so it probably exaggerates differences between layers. The slab's free faces can set its gap. The melt's height is fixed by an assumed volume for each oxide, which the added thickness mostly repeats.", "note": "This is one small glass. Its step scatters from glass to glass by 0.6 to 1.2 V, depending on the layer, so only the mean of many is a prediction. A state's shares are as our DFT code divides it among the atoms, and another division would give other shares.", "caution": "Some of these results are doubtful; see the notes after them.", "zero_of_the_shifts": "The blank only adds HfO₂ to HfO₂, which should shift nothing, yet its vacuum step lies 0.26 ± 0.05 V from that of the stack with no layer, for an unknown cause. So the zero of these shifts is unsure by about that much, and those from the blank were mostly more negative than the measured ones.", "threshold_shift_of_all_cells_V": {"mean": -0.41, "standard_error": 0.08, "cells": 128, "mean_from_the_stack_with_no_layer": -0.145}, "r2SCAN": {"vacuum_step_hafnia_less_silica_eV": -1.867, "slab_gap_eV": 4.248, "highest_filled_state_shares": {"Si": 0.04, "O": 0.94, "Hf": 0.0, "Sm": 0.02, "Al": 0.0}, "lowest_empty_state_shares": {"Si": 0.0, "O": 0.41, "Hf": 0.58, "Sm": 0.01, "Al": 0.0}, "threshold_shift_V": -0.154, "largest_force_left_eV_per_angstrom": 0.864, "dopants": {"Al": {"effective_coordination_number": 3.97, "oxygen_bond_angstrom": 1.754, "share_of_its_oxygens_on_Si": 0.25, "share_of_its_oxygens_on_Hf": 0.62}, "Sm": {"effective_coordination_number": 5.29, "oxygen_bond_angstrom": 2.316, "share_of_its_oxygens_on_Si": 0.33, "share_of_its_oxygens_on_Hf": 0.54}}, "Si_O_Si_bridges": 44, "oxygens_on_one_Si": 8, "O_O_bonds": 0}, "structure_from_the_learned_potentials": {"cell_angstrom": [10.5, 10.5, 29.0], "elements": "Si O O Si O O Si O O O O O O O O O O O Si Si O Si O O O O Si Si O O Si O O Si Si O Si O Si Si O O O O Si Si O O O O O O O Si Si O O O Si Si Si O O Si O O O Si O O O Si O Hf Hf O Hf O O O Hf O O Hf O O O O O O Hf Hf Hf O O O O Hf O Hf Hf O O Hf Hf O O Hf O Hf Hf O Hf O Hf O Hf O O O O O Hf O O Hf O O O Hf O O O O O O O O O O O Hf O Hf O O Sm Sm Al Sm O O Sm O O Sm O O Sm O O O O Al", "tags": "11011001011100100110111101100100010001010000011110010010001101101000101011122212211221222112121122221112122112222112111122112212112121122122111211111111111111111111", "positions_angstrom": [[4.299, 9.786, 11.416], [3.556, 6.784, 9.676], [6.627, 9.704, 5.368], [8.903, 2.623, 12.113], [7.853, 6.624, 12.07], [6.718, 4.893, 7.562], [4.509, 2.993, 8.275], [5.889, 2.917, 9.125], [7.6, 8.615, 7.66], [0.386, 0.072, 12.201], [6.831, 7.302, 9.732], [7.295, 9.86, 10.195], [5.556, 5.339, 5.225], [1.045, 4.351, 5.885], [4.314, 9.801, 9.801], [8.348, 3.036, 8.225], [1.243, 9.675, 5.499], [7.465, 4.791, 10.107], [1.182, 5.882, 11.269], [0.204, 8.68, 6.275], [4.22, 8.213, 11.845], [7.244, 10.385, 11.744], [2.99, 0.111, 11.859], [0.877, 7.124, 10.254], [4.457, 6.346, 7.344], [7.919, 1.364, 11.804], [4.028, 6.733, 11.218], [7.862, 9.688, 6.445], [9.864, 2.401, 6.188], [2.749, 6.008, 11.964], [4.021, 10.445, 8.384], [7.293, 3.114, 5.777], [2.915, 6.08, 5.251], [0.689, 3.081, 9.904], [3.371, 5.82, 8.407], [4.822, 3.277, 6.695], [7.117, 3.914, 8.805], [9.744, 2.972, 10.751], [1.555, 5.878, 6.141], [6.938, 6.14, 10.873], [3.652, 4.265, 8.824], [3.831, 10.454, 5.264], [1.917, 5.953, 7.722], [3.85, 1.557, 8.474], [6.113, 4.17, 6.223], [1.522, 0.319, 11.147], [9.268, 8.379, 9.795], [0.409, 5.667, 12.662], [5.635, 10.431, 12.062], [1.891, 1.73, 6.117], [5.171, 9.845, 7.403], [1.522, 1.79, 10.427], [8.015, 0.734, 6.933], [0.844, 2.901, 6.622], [7.379, 4.096, 14.316], [9.223, 9.119, 5.767], [2.683, 10.059, 7.549], [0.941, 3.118, 8.235], [0.342, 8.488, 9.475], [7.738, 8.565, 9.302], [2.395, 0.167, 6.062], [2.508, 9.09, 18.095], [7.981, 9.516, 12.929], [8.362, 2.306, 6.754], [1.295, 9.666, 10.023], [4.749, 7.971, 5.345], [0.517, 7.113, 5.884], [4.431, 6.442, 5.73], [1.244, 4.531, 10.367], [0.293, 8.938, 7.882], [7.948, 3.779, 12.814], [5.069, 9.499, 5.804], [4.973, 0.232, 20.112], [6.413, 2.341, 19.649], [8.415, 0.721, 17.512], [3.735, 9.195, 21.956], [4.852, 7.447, 22.245], [6.217, 0.444, 23.717], [10.418, 9.068, 17.874], [3.733, 5.7, 21.956], [4.85, 0.446, 22.242], [6.76, 5.576, 14.507], [7.496, 4.038, 19.647], [7.516, 9.189, 23.346], [3.735, 2.198, 21.954], [0.115, 7.482, 20.015], [8.985, 5.693, 21.957], [6.261, 2.19, 21.759], [8.66, 0.44, 23.767], [7.235, 2.482, 17.574], [9.104, 7.513, 18.434], [2.267, 9.194, 23.349], [1.051, 5.536, 19.585], [3.411, 3.947, 23.769], [2.861, 6.629, 15.288], [5.26, 5.527, 17.831], [8.66, 3.938, 23.766], [4.85, 3.948, 22.242], [8.665, 7.441, 23.773], [7.512, 2.189, 23.343], [3.822, 0.148, 18.373], [8.648, 3.982, 15.412], [4.803, 2.164, 18.404], [2.264, 2.196, 23.344], [5.537, 2.141, 16.382], [0.968, 3.946, 23.718], [8.986, 9.189, 21.956], [1.059, 9.379, 19.532], [4.983, 4.071, 20.094], [10.104, 7.441, 22.248], [10.1, 3.941, 22.243], [1.015, 9.184, 21.765], [7.515, 5.69, 23.346], [10.266, 0.317, 20.14], [6.44, 9.166, 19.687], [3.416, 7.448, 23.775], [2.395, 2.005, 15.39], [9.819, 2.092, 18.155], [3.836, 3.529, 16.43], [3.89, 0.848, 16.406], [6.263, 9.187, 21.761], [6.223, 7.441, 23.719], [3.775, 4.214, 18.41], [0.855, 3.31, 15.633], [6.218, 3.944, 23.717], [2.264, 5.696, 23.348], [10.359, 5.877, 17.998], [1.011, 2.19, 21.761], [7.45, 0.578, 19.408], [0.666, 2.149, 19.635], [6.262, 5.691, 21.76], [7.759, 6.092, 17.905], [1.013, 5.69, 21.763], [2.165, 0.727, 19.395], [9.974, 8.33, 14.931], [3.41, 0.447, 23.767], [8.984, 2.188, 21.953], [6.254, 3.034, 14.793], [0.973, 7.44, 23.724], [0.969, 0.446, 23.718], [1.938, 3.528, 18.914], [6.414, 5.86, 19.54], [5.246, 7.48, 20.127], [10.1, 0.44, 22.243], [6.244, 8.009, 15.431], [7.83, 9.084, 17.718], [5.004, 6.228, 15.772], [9.911, 10.364, 13.975], [6.391, 9.21, 16.632], [1.909, 4.994, 14.099], [9.259, 1.15, 15.729], [2.829, 3.014, 13.863], [8.013, 7.491, 13.95], [7.793, 7.584, 19.943], [5.256, 9.214, 17.977], [8.849, 4.166, 17.882], [10.251, 3.969, 20.126], [1.438, 0.164, 15.218], [1.378, 8.625, 16.093], [6.654, 0.397, 16.28], [5.387, 5.885, 11.395], [9.874, 2.254, 13.387], [2.793, 5.916, 18.89], [9.81, 2.698, 15.084]]}, "structure_after_r2SCAN": {"cell_angstrom": [10.5, 10.5, 29.0], "elements": "Si O O Si O O Si O O O O O O O O O O O Si Si O Si O O O O Si Si O O Si O O Si Si O Si O Si Si O O O O Si Si O O O O O O O Si Si O O O Si Si Si O O Si O O O Si O O O Si O Hf Hf O Hf O O O Hf O O Hf O O O O O O Hf Hf Hf O O O O Hf O Hf Hf O O Hf Hf O O Hf O Hf Hf O Hf O Hf O Hf O O O O O Hf O O Hf O O O Hf O O O O O O O O O O O Hf O Hf O O Sm Sm Al Sm O O Sm O O Sm O O Sm O O O O Al", "tags": "11011001011100100110111101100100010001010000011110010010001101101000101011122212211221222112121122221112122112222112111122112212112121122122111211111111111111111111", "positions_angstrom": [[4.21, 9.85, 11.398], [3.566, 6.828, 9.647], [6.627, 9.704, 5.368], [8.831, 2.78, 11.95], [7.962, 6.623, 11.971], [6.718, 4.893, 7.562], [4.509, 2.993, 8.275], [5.889, 2.921, 9.131], [7.6, 8.615, 7.66], [0.365, 0.35, 12.261], [6.796, 7.405, 9.754], [7.129, 10.036, 9.973], [5.556, 5.339, 5.225], [1.045, 4.351, 5.885], [4.179, 9.769, 9.798], [8.348, 3.036, 8.225], [1.243, 9.675, 5.499], [7.447, 4.854, 10.055], [1.161, 5.941, 11.202], [0.204, 8.68, 6.275], [4.212, 8.283, 11.862], [7.084, 10.588, 11.502], [2.904, 0.154, 11.897], [0.809, 7.179, 10.203], [4.457, 6.346, 7.344], [7.842, 1.517, 11.624], [4.028, 6.802, 11.185], [7.862, 9.688, 6.445], [9.864, 2.401, 6.188], [2.732, 6.101, 11.906], [4.021, 10.445, 8.384], [7.293, 3.114, 5.777], [2.915, 6.08, 5.251], [0.714, 3.149, 9.868], [3.371, 5.82, 8.407], [4.822, 3.277, 6.695], [7.117, 3.914, 8.805], [9.74, 3.068, 10.63], [1.555, 5.878, 6.141], [6.949, 6.198, 10.836], [3.652, 4.265, 8.824], [3.831, 10.454, 5.264], [1.917, 5.953, 7.722], [3.85, 1.557, 8.474], [6.113, 4.17, 6.223], [1.459, 0.421, 11.143], [9.206, 8.577, 9.837], [0.376, 5.672, 12.558], [5.501, 10.658, 11.913], [1.891, 1.73, 6.117], [5.171, 9.845, 7.403], [1.546, 1.868, 10.41], [8.015, 0.734, 6.933], [0.844, 2.901, 6.622], [7.173, 4.346, 13.981], [9.223, 9.119, 5.767], [2.683, 10.059, 7.549], [0.941, 3.118, 8.235], [0.279, 8.562, 9.477], [7.685, 8.663, 9.281], [2.395, 0.167, 6.062], [1.855, 9.729, 17.893], [7.765, 9.608, 12.594], [8.362, 2.306, 6.754], [1.201, 9.739, 10.073], [4.749, 7.971, 5.345], [0.517, 7.113, 5.884], [4.431, 6.442, 5.73], [1.294, 4.595, 10.303], [0.293, 8.938, 7.882], [7.848, 3.958, 12.55], [5.069, 9.499, 5.804], [4.29, 1.01, 19.644], [5.689, 3.072, 19.153], [7.793, 1.338, 17.153], [3.049, 9.997, 21.495], [4.167, 8.248, 21.783], [5.532, 1.245, 23.256], [9.628, 9.98, 17.597], [3.048, 6.502, 21.495], [4.164, 1.247, 21.781], [6.471, 5.78, 14.32], [6.775, 4.766, 19.213], [6.83, 9.991, 22.884], [3.049, 2.999, 21.493], [-0.566, 8.248, 19.582], [8.3, 6.494, 21.495], [5.576, 2.991, 21.297], [7.974, 1.241, 23.306], [6.568, 3.17, 17.143], [8.472, 8.304, 17.974], [1.582, 9.995, 22.888], [0.444, 6.338, 19.114], [2.725, 4.749, 23.307], [2.392, 6.846, 15.083], [4.634, 6.416, 17.584], [7.974, 4.74, 23.305], [4.164, 4.75, 21.781], [7.979, 8.243, 23.312], [6.827, 2.99, 22.882], [3.132, 0.837, 17.959], [8.446, 4.267, 15.095], [4.086, 2.899, 17.891], [1.579, 2.997, 22.883], [4.928, 2.816, 15.859], [0.283, 4.748, 23.257], [8.301, 9.991, 21.494], [0.339, 10.202, 19.137], [4.26, 4.8, 19.643], [9.418, 8.243, 21.787], [9.414, 4.742, 21.782], [0.33, 9.986, 21.304], [6.83, 6.492, 22.884], [9.581, 1.201, 19.729], [5.767, 9.904, 19.226], [2.731, 8.25, 23.314], [1.894, 1.615, 14.542], [9.237, 2.809, 17.636], [3.745, 4.572, 15.908], [3.267, 1.472, 15.957], [5.578, 9.989, 21.3], [5.537, 8.243, 23.257], [3.192, 5.011, 17.918], [0.783, 3.116, 15.276], [5.533, 4.746, 23.255], [1.579, 6.498, 22.887], [9.866, 6.766, 17.47], [0.326, 2.991, 21.299], [6.781, 1.316, 19.027], [0.04, 2.956, 19.151], [5.577, 6.493, 21.299], [7.146, 6.86, 17.448], [0.327, 6.491, 21.301], [1.473, 1.529, 18.889], [9.36, 8.395, 15.048], [2.725, 1.249, 23.306], [8.299, 2.99, 21.491], [6.012, 3.295, 14.309], [0.288, 8.242, 23.262], [0.284, 1.247, 23.257], [1.335, 4.374, 18.493], [5.824, 6.654, 19.157], [4.576, 8.269, 19.7], [9.415, 1.242, 21.782], [5.749, 8.638, 15.01], [7.111, 9.776, 17.345], [4.618, 6.731, 15.424], [9.498, 10.428, 13.873], [5.746, 9.876, 16.182], [1.921, 4.878, 13.97], [8.814, 1.404, 15.469], [2.843, 2.89, 13.462], [7.621, 7.703, 13.831], [7.148, 8.34, 19.51], [4.578, 9.93, 17.505], [8.22, 4.887, 17.458], [9.577, 4.786, 19.609], [1.082, -0.273, 14.881], [0.925, 8.326, 16.07], [6.063, 1.054, 15.9], [5.399, 5.978, 11.41], [9.757, 2.437, 13.256], [2.095, 6.747, 18.22], [9.554, 2.9, 14.941]]}, "notes_on_the_results": {"known_limit": "Where our DFT code holds a lanthanide's 4f shell in the core, it uses pslibrary's PAW files with an added f projector. That projector was set by agreement with VASP, so a repeat in VASP isn't wholly independent. "}, "run_times": ["melt and quench of 2 cells with the learned potential PET-MAD, 64 runs (164 atoms): 2,030 to 4,439 s each on 4 vCPUs (AMD EPYC, Intel Xeon).", "r²SCAN relaxation in our DFT code, 128 runs (164 atoms): 111 to 1,265 s each on 16 vCPUs (AMD EPYC, Intel Xeon).", "HSE06 single point in our DFT code, 4 runs (164 atoms): 467 to 897 s each on 16 vCPUs (AMD EPYC, Intel Xeon)."]}